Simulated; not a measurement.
{"formula": "MgSe", "space_group": "P6_3mc", "property": "Seebeck coefficient against doping and temperature", "of": {"carriers": "electrons"}, "method": {"name": "Boltzmann equation at a constant relaxation time, on r²SCAN's bands with spin–orbit coupling and without rVV10", "program": "The DFT code and BoltzTraP2 26.3.1", "known_error": "In our only tests with gaps over 1 eV in r²SCAN, on three oxides and TiCoSb, whose gaps reach 2.2 eV, it fell short of all 14 measured coefficients, typically by a third."}, "notes": ["BoltzTraP2 interpolated the bands from 74 k-points that symmetry leaves distinct, and misses further points near the edges by about 1 meV.", "Each mass is that of one parabolic band with as many electrons and the same conductivity or Seebeck coefficient.", "The values without an axis are for grains of all orientations side by side.", "While one sign of carrier conducts, the coefficient depends on how the relaxation time changes with energy, and not on its length. The second set of values has scattering in proportion to the density of states, which in doped crystals missed measurements by more, nearly always falling short, and sometimes had the wrong sign.", "The highest power factor is sought among the dopings of 10¹⁷ to 10²¹ per cm³ that give the coefficient the carriers' own sign, and leave the Fermi level within 0.5 eV of the gap.", "Doping only moves the Fermi level in the static crystal's bands, which is crude at 10²¹ per cm³. Phonon drag and polarons are left out, and whether the crystal can be so doped or so heated isn't calculated.", "The remaining notes are on the crystal's structure and ground state.", "A real form can lie above another if it is made at high pressure or temperature. DFT can also misrank two forms, as r²SCAN puts rutile above anatase, and hcp Co above bcc.", "The gap in r²SCAN+rVV10 is typically 20 to 30% too narrow, by our tests."], "caution": "Some of these results are doubtful; see the notes after them.", "values": {"net_doping_per_cm3": [1e+18, 1e+19, 1e+20, 1e+21], "seebeck_coefficient_microvolt_per_K": {"300 K": [-299, -125, -33, null], "600 K": [-389, -200, -64, null], "900 K": [-443, -250, -93, null]}, "seebeck_coefficient_with_scattering_by_density_of_states_microvolt_per_K": {"300 K": [-251, -89, -16, null], "600 K": [-339, -154, -34, null], "900 K": [-390, -199, -52, null]}, "seebeck_coefficient_by_axis_microvolt_per_K": {"a": {"300 K": [-299, -125, -33, null], "600 K": [-389, -200, -64, null], "900 K": [-443, -250, -93, null]}, "c": {"300 K": [-299, -125, -32, null], "600 K": [-389, -200, -64, null], "900 K": [-443, -250, -93, null]}}, "conductivity_over_relaxation_time_1e18_per_ohm_m_s": {"300 K": [0.13, 1.2, 11, null], "600 K": [0.12, 1.2, 10, null], "900 K": [0.12, 1.1, 10, null]}, "conductivity_over_relaxation_time_by_axis_1e18_per_ohm_m_s": {"a": {"300 K": [0.12, 1.2, 10, null], "600 K": [0.12, 1.2, 10, null], "900 K": [0.11, 1.1, 10, null]}, "c": {"300 K": [0.13, 1.3, 11, null], "600 K": [0.12, 1.2, 11, null], "900 K": [0.12, 1.2, 11, null]}}, "fermi_level_above_the_conduction_band_bottom_eV": {"300 K": [-0.02, 0.07, 0.33, null], "600 K": [-0.1, 0.04, 0.32, null], "900 K": [-0.21, -0.01, 0.3, null]}, "conductivity_mass_in_electron_masses": {"300 K": [0.23, 0.23, 0.27, null], "600 K": [0.23, 0.24, 0.27, null], "900 K": [0.24, 0.25, 0.28, null]}, "seebeck_mass_in_electron_masses": {"300 K": [0.22, 0.22, 0.23, null], "600 K": [0.22, 0.22, 0.23, null], "900 K": [0.23, 0.23, 0.24, null]}, "highest_power_factor_over_relaxation_time_1e10_W_per_m_K2_s": {"300 K": 1.9, "600 K": 5.3, "900 K": 9.4}, "doping_at_that_power_factor_per_cm3": {"300 K": 9e+18, "600 K": 3e+19, "900 K": 5e+19}, "seebeck_coefficient_at_that_power_factor_microvolt_per_K": {"300 K": -130, "600 K": -135, "900 K": -137}, "gap_of_these_bands_eV": 3.3}, "structure": {"cell": {"a": 4.208, "c": 6.791}, "sites": [["Mg", "2b", "1/3", "2/3", 0], ["Se", "2b", "1/3", "2/3", 0.3787]], "relaxed_in": "r²SCAN+rVV10", "starting_structure": "a calculated one from the Materials Project"}, "ground_state": {"method": "r²SCAN+rVV10", "program": "dft", "energy_above_hull_meV_per_atom": 19, "magnetic_order": "none"}, "notes_on_the_results": {"notes": ["The bands have a gap of 3.30 eV, against a gap of 3.40 eV without spin–orbit coupling.", "Within 0.3 eV of their bottom, the conduction bands have minima at Γ (one valley).", "A null Seebeck coefficient at one doping is where the Fermi level would lie over 0.5 eV beyond the gap, which wasn't calculated.", "The remaining notes are on the crystal's structure and ground state.", "The crystal lies 19 meV per atom above another structure of this formula, a measured one (COD 9008673) in space group Fm-3m."]}, "run_times": {"this_property": ["r²SCAN single point, 2 runs (4 atoms): 3 s (144 k-points) and 4 s (486 k-points) on 4 vCPUs (AMD EPYC).", "r²SCAN single point with band energies, 2 runs (4 atoms, 144 k-points): 2 s (bands at 3 k-points) and 5 s (bands at 64 k-points) on 4 vCPUs (AMD EPYC).", "r²SCAN+SOC single point with band energies, 3 runs (4 atoms, 144 k-points): from 16 s (bands at 37 k-points) to 20 s (bands at 13 k-points) on 4 vCPUs, summing to 54 s.", "BoltzTraP2, band interpolation and Boltzmann transport (4 atoms, 12 bands, 74 irreducible k-points): 8 s on 4 vCPUs (AMD EPYC).", "BoltzTraP2, band interpolation and search for valleys (4 atoms, 12 bands, 74 irreducible k-points): 4 s on 4 vCPUs (AMD EPYC).", "Together these used 5.3 vCPU-minutes."]}}